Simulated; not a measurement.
{"formula": "BaMgZn2F8", "space_group": "P-1", "property": "band gap under pressure", "method": {"name": "r²SCAN, from cells of slightly less and more volume with the shape and atoms relaxed, at 0 K", "program": "dft", "known_error": "In our tests of r²SCAN on nine mostly stiff crystals without moments, the gap's dE/d ln V was on average 1.0 eV from the measured one and its dE/dP 7 meV per GPa, though a soft crystal's error per GPa can be many times that."}, "notes": ["The remaining notes are on the crystal's structure and ground state.", "The gap of a halide in r²SCAN is typically 25 to 35% too narrow, by our tests."], "structure": {"cell": {"a": 4.52, "b": 4.879, "c": 7.727, "alpha": 94.3, "beta": 92.53, "gamma": 93.65}, "sites": [["Ba", "1a", 0, 0, 0], ["Mg", "1b", 0, 0, 0.5], ["Zn", "2i", 0.4742, 0.5419, 0.6881], ["F", "2i", 0.1463, 0.2304, 0.3188], ["F", "2i", 0.1914, 0.2309, 0.7086], ["F", "2i", 0.3257, 0.7304, 0.4844], ["F", "2i", 0.4443, 0.7246, 0.9149]], "relaxed_in": "r²SCAN", "starting_structure": "a calculated one from the Alexandria database"}, "values": {"gap_slope_with_pressure_meV_per_GPa": 29.5, "gap_slope_with_log_volume_eV": -1.47, "least_direct_gap_slope_with_log_volume_eV": -1.21, "hydrostatic_bulk_modulus_GPa": 49.8}, "ground_state": {"method": "r²SCAN", "program": "dft", "energy_above_hull_meV_per_atom": 97, "band_gap_eV": 5.11, "magnetic_order": "none"}, "notes_on_the_results": {"notes": ["With 2% less and more volume (steps of 0.02 in ln V), and the shape and atoms relaxed, the pressure changes by +1.04 and −0.95 GPa, which is a bulk modulus of 49.8 GPa. Each 1% of volume changes a by 0.38%, b by 0.34% and c by 0.31%, and the angles too.", "The r²SCAN gap changes by +31 meV when squeezed and by −28 meV when stretched, so dE/d ln V is −1.47 eV and dE/dP is 29.5 meV per GPa.", "The least direct gap changes by +26 meV when squeezed and by −23 meV when stretched, so its dE/d ln V is −1.21 eV and its dE/dP is 24.2 meV per GPa."]}, "run_times": {"this_property": ["r²SCAN relaxation in a fixed cell, 9 runs (12 atoms, 224 k-points): from 9 s (2 steps) to 56 s (4 steps) on 16 vCPUs, summing to 3.9 min.", "r²SCAN single point with band energies, 3 runs (12 atoms, 60 k-points, bands at 80 k-points): 12 to 30 s each on 16 vCPUs (Intel Xeon), summing to 62 s.", "Together these used 78 vCPU-minutes."]}}